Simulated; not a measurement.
{"formula": "Sc2O3", "space_group": "Ia-3", "property": "the gap in a hybrid whose share of exact exchange follows the crystal's screening", "method": {"name": "a dielectric-dependent hybrid, starting from the crystal as relaxed in r²SCAN", "program": "dft", "run_in": "DD-r²SCANH", "in_general": "DD-r²SCANH is r²SCAN with a share 1/ε∞ of exact exchange at every range. Elements beyond Ni bring spin–orbit coupling, except beside some lanthanides. Zero-point motion, narrowing wide gaps by up to 1 eV, is omitted. Allowing for both, over 39 solids (Riemelmoser et al., 2026, Nat. Commun. 17, 8323) its mean error was 0.1 eV for gaps under 4.5 eV and 0.4 above. HSE06 rivals it only below 2 eV. The DFT code gives the permittivity and the levels, and our own scripts find the band edges among them.", "caveats": ["This hybrid has no fitted number, but its authors chose r²SCAN as its base by agreement with measured band gaps, and this crystal may have been among those compared."]}, "notes": ["The DFT code calculated the crystal as relaxed in r²SCAN, with no atom moved, in the dielectric-dependent hybrid DD-r²SCANH, which here is r²SCAN with 23.5% exact exchange at every range.", "That share is the inverse of the electronic permittivity, which by perturbation theory in r²SCAN is 4.26."], "structure": {"cell": {"a": 9.836}, "sites": [["Sc", "8a", 0, 0, 0], ["Sc", "24d", 0.2859, 0, 0.25], ["O", "48e", 0.0955, 0.1415, 0.6311]], "relaxed_in": "r²SCAN", "starting_structure": "a measured one from the Crystallography Open Database"}, "values": {"band_gap_by_DD-r²SCANH_in_eV": 6.69, "excess_of_the_least_direct_gap_over_the_band_gap_by_DD-r²SCANH_in_eV": 0, "electronic_permittivity_by_r²SCAN": 4.26}, "notes_on_the_results": {"notes": ["Band gap in DD-r²SCANH, without spin–orbit coupling: 6.69 eV, direct, at Γ."]}, "run_times": {"this_calculation": ["r²SCAN DFPT permittivity and Born charges with their ground state (40 atoms, 3×3×3 k-mesh): 2.2 min on 16 vCPUs (Intel Xeon).", "r²SCAN-based global hybrid single point with band energies (40 atoms, 3×3×3 k-mesh, bands at 3 k-points): 4.3 min on 16 vCPUs (Intel Xeon).", "Together these used 1.7 vCPU-hours."]}}